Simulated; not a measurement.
{"formula": "N2O5", "space_group": "P6_3/mmc", "property": "electric field gradients and quadrupole couplings", "method": {"name": "r²SCAN+rVV10", "program": "dft", "known_error": "In our tests on 74 crystals, 83 quadrupole couplings of various elements lay typically 10% from the measured ones, and within 25% four times in five, though small ones can be far off."}, "notes": ["The gradients are for atoms at rest. Vzz is the tensor's principal value of largest size. A coupling is the size of eQVzz/h, for the isotope's tabulated quadrupole moment Q (Stone, IAEA, INDC(NDS)-0833, 2021). A site's number counts its element's sites in the structure's order."], "caution": "Some of these results are doubtful; see the notes after them.", "structure": {"cell": {"a": 5.362, "c": 6.357}, "sites": [["N", "2b", 0, 0, 0.25], ["N", "2c", "1/3", "2/3", 0.25], ["O", "4f", "1/3", "2/3", 0.0743], ["O", "6h", 0.8649, 0.7298, 0.25]], "relaxed_in": "r²SCAN+rVV10", "starting_structure": "a measured one from the Crystallography Open Database"}, "values": {"sites": {"N1": {"Vzz_1e21_V_per_m2": -0.07, "asymmetry": 0.0, "Vzz_axis": "along c", "isotope": "14N", "quadrupole_coupling_size_MHz": 0.035, "highest_NQR_line_MHz": 0.026}, "N2": {"Vzz_1e21_V_per_m2": -0.42, "asymmetry": 0.0, "Vzz_axis": "along c (towards a neighbouring O)", "isotope": "14N", "quadrupole_coupling_size_MHz": 0.209, "highest_NQR_line_MHz": 0.157}, "O1": {"Vzz_1e21_V_per_m2": 13.0, "asymmetry": 0.0, "isotope": "17O", "quadrupole_coupling_size_MHz": 8.06, "highest_NQR_line_MHz": 2.42}, "O2": {"Vzz_1e21_V_per_m2": 21.4, "asymmetry": 0.82, "isotope": "17O", "quadrupole_coupling_size_MHz": 13.3, "highest_NQR_line_MHz": 3.61}}}, "ground_state": {"method": "r²SCAN+rVV10", "program": "dft", "energy_above_hull_meV_per_atom": 32, "magnetic_order": "none"}, "notes_on_the_results": {"notes": ["By Löwdin's projections, N1's p orbital along the axis of Vzz holds 1.16 electrons, and the two across it 0.98 each on average; N2's p orbital along the axis of Vzz holds 0.97 electrons, and the two across it 1.06 each on average. These counts move charge from anions to cations, so they compare only between sites with like neighbours, and to about 0.03 electron. In our tests an imbalance of under 0.2 electron followed the gradient poorly.", "Where the asymmetry is near 1, Vzz's sign and axis say little.", "The remaining notes are on the crystal's structure and ground state.", "In our tests on crystals of molecules, so narrow a gap in r²SCAN+rVV10 was typically 25 to 40% narrower than HSE06's, which may itself be too narrow."]}, "run_times": {"this_property": ["r²SCAN+rVV10 single point with electric field gradients (14 atoms, 294 k-points): 8 s on 4 vCPUs (AMD EPYC).", "r²SCAN+rVV10 single point (14 atoms, 294 k-points): 9 s on 4 vCPUs (AMD EPYC).", "Together these used 68 vCPU-seconds."]}}